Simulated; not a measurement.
{"material": "amorphous Hf₀.₆Sc₀.₄O₁.₈ on monolayer WSe₂", "family": "amorphous insulators on monolayer channels", "design": {"channel": "WSe2", "host": "Hf", "guest": "Sc", "share": 0.4, "nitrogen": 0}, "what": "one periodic stack of amorphous Hf₀.₆Sc₀.₄O₁.₈ and monolayer WSe₂, with two interfaces", "formula": "Hf27Sc18W12H8O85Se24", "method": "A stack is periodic, with one perfect trigonal prismatic sheet of 12 formula units between the two faces of a film of the insulator. The film was melted and quenched alone by the learned potential PET-MAD, with every mass set to 25 u, and four hydrogens on each face, which extra anions balance (two H₂O in an oxide). Restraints kept it within 21 Å, the anions apart, and each hydrogen on an anion near its face. That potential, with D3's dispersion, laid the sheet on the film and set the stack's height. Then r²SCAN+rVV10 relaxed its atoms for up to about eight steps at Γ, and r²SCAN at one other k-point lined up the sheet and the film's middle by the potentials at their atoms. The insulator's edges are medians over 6 cells of the glass alone, which PET-MAD quenched and r²SCAN relaxed. They are from PBE0 with 1/ε∞ of exact exchange, in one snapshot of PET-MAD's zero-point and 300 K vibrations. The sheet is cut from the 2H crystal, as r²SCAN+rVV10 relaxes that. Its edges are the free sheet's in HSE06, each moved as spin–orbit coupling moves r²SCAN's. The code is our DFT code, but for the crystal, the spin–orbit shifts and the glass's ε∞, which are VASP's.", "check_against_measurements": {"summary": "This method failed its check, against 20 barriers for holes by photoemission on MoS₂ and WS₂ of one or more layers. A change of insulator was 1.31 eV off (root mean square), where 0.5 was allowed and predicting no change gives 1.28. The values were 1.0 eV off, and the worst, one each of TiO₂ and ZnO, 2.5 eV. Three changes of channel on silica were 0.95 eV off, against 0.57. Six conduction edges by internal photoemission were from 0.4 eV too low to 1.4 eV too high. These figures are from before hydrogen was tethered to the anions in the melt. The channel's gap, which the barrier for electrons subtracts, is unchecked, as are the density, the permittivity and the bonds.", "properties": {}}, "caveats": ["The barriers rest on the dipoles of the film's faces, which the potential and the assumed amount of hydrogen set, and the standard errors leave that out. The potential feels no long-range field, and nothing keeps a film unpolarised. So a stack's barriers are for the film's middle, between faces whose own can differ by 2 eV. An insulator that is grown on a sheet may meet it quite differently, and its screening of the sheet's gap isn't included.", "A stack has a gap if r²SCAN gives it over 0.3 eV at its one k-point. The others are averaged in, and the mean is unsound if they are the majority.", "By our own rule, a cell is partly crystallised if its cations' strongest Bragg peak is over half a perfect crystal's. Glassy ones have 0.15 to 0.4 of it, and some lie between.", "The hybrid's gaps of these glasses can miss those of real films by about 2 eV either way. Silica's is 9.9 eV against a measured 8.9 (Afanas'ev and Stesmans, 2000).", "The quick quench leaves defects in some films, such as molecules of water, or silicon with under four anions."], "this_stack": {"electron_barrier_ev": 1.858, "hole_barrier_ev": 2.453, "r2scan_gap_at_one_k_point_ev": 2.291}, "mean_of_all_stacks": {"electron_barrier_ev": 1.854, "hole_barrier_ev": 2.458, "percent_with_a_gap": 100.0}, "partly_crystallised": false, "strongest_bragg_peak_of_the_cations": 0.321, "closest_pair_across_without_hydrogen": {"atoms": "Se–O", "angstrom": 2.98}, "hydrogens_on_no_anion": 0, "quench_ps": 14.1, "structure_from_learned_potential": {"lattice_angstrom": [[11.424, 0.0, 0.0], [-5.712, 9.894, 0.0], [0.0, 0.0, 25.468]], "sites_fractional": [["W", 0.1616, 0.6681, 0.0545], ["Se", 0.8299, 0.3337, 0.9898], ["Se", 0.8279, 0.335, 0.1195], ["W", 0.327, 0.0004, 0.055], ["Se", 0.996, 0.6686, 0.9886], ["Se", 0.9942, 0.6679, 0.1196], ["W", 0.1614, 0.1679, 0.0544], ["Se", 0.8293, 0.8361, 0.988], ["Se", 0.8269, 0.834, 0.1189], ["W", 0.3279, 0.5013, 0.054], ["Se", 0.9955, 0.1684, 0.9891], ["Se", 0.9943, 0.167, 0.1197], ["W", 0.4945, 0.8346, 0.054], ["Se", 0.1612, 0.5013, 0.989], ["Se", 0.1624, 0.5019, 0.1199], ["W", 0.4923, 0.3326, 0.0536], ["Se", 0.1619, 0.0015, 0.9892], ["Se", 0.1601, 0.0009, 0.12], ["W", 0.6613, 0.6706, 0.0528], ["Se", 0.3271, 0.334, 0.9885], ["Se", 0.3284, 0.335, 0.1195], ["W", 0.8279, 0.0011, 0.0539], ["Se", 0.4934, 0.6681, 0.9881], ["Se", 0.4953, 0.6683, 0.119], ["W", 0.6611, 0.1673, 0.0544], ["Se", 0.3276, 0.8348, 0.9891], ["Se", 0.3283, 0.8342, 0.12], ["W", 0.8305, 0.502, 0.0537], ["Se", 0.4929, 0.1652, 0.9896], ["Se", 0.4948, 0.1687, 0.1197], ["W", 0.9944, 0.8346, 0.0541], ["Se", 0.6614, 0.5005, 0.9886], ["Se", 0.6612, 0.5031, 0.1162], ["W", 0.9961, 0.3349, 0.0548], ["Se", 0.6613, 0.0016, 0.9887], ["Se", 0.6614, 0.0011, 0.1194], ["O", 0.9413, 0.5976, 0.3902], ["Hf", 0.6087, 0.1109, 0.5824], ["Sc", 0.676, 0.8514, 0.6159], ["O", 0.0274, 0.154, 0.6177], ["O", 0.3989, 0.4039, 0.5443], ["Hf", 0.5571, 0.5543, 0.5863], ["Sc", 0.2567, 0.5667, 0.4125], ["O", 0.7008, 0.7362, 0.7423], ["O", 0.4842, 0.3191, 0.4401], ["Hf", 0.7218, 0.4282, 0.301], ["Sc", 0.6331, 0.2692, 0.4513], ["Sc", 0.385, 0.7885, 0.7721], ["O", 0.9984, 0.0993, 0.3948], ["O", 0.0542, 0.8047, 0.5414], ["Sc", 0.0505, 0.5605, 0.6264], ["O", 0.2804, 0.9652, 0.3508], ["O", 0.604, 0.5218, 0.8214], ["Hf", 0.8386, 0.0886, 0.4297], ["Sc", 0.5362, 0.3515, 0.7705], ["Hf", 0.3032, 0.263, 0.4868], ["Hf", 0.4042, 0.7579, 0.5353], ["O", 0.8053, 0.1339, 0.5775], ["O", 0.9189, 0.4038, 0.6842], ["O", 0.6581, 0.2848, 0.8903], ["O", 0.5751, 0.2315, 0.3234], ["O", 0.3921, 0.2317, 0.8323], ["Hf", 0.2109, 0.395, 0.5819], ["O", 0.7368, 0.107, 0.7689], ["O", 0.134, 0.9385, 0.8048], ["O", 0.5722, 0.7251, 0.5359], ["O", 0.1848, 0.7009, 0.7899], ["O", 0.8245, 0.4345, 0.4674], ["O", 0.5572, 0.3993, 0.6253], ["O", 0.2312, 0.7085, 0.3725], ["O", 0.0122, 0.3685, 0.5905], ["Hf", 0.8971, 0.2184, 0.6504], ["O", 0.503, 0.228, 0.6988], ["O", 0.7646, 0.2282, 0.4051], ["O", 0.481, 0.6628, 0.6265], ["O", 0.9198, 0.9865, 0.4789], ["O", 0.0853, 0.5389, 0.455], ["O", 0.1197, 0.2109, 0.8271], ["O", 0.4008, 0.4157, 0.7521], ["Hf", 0.2124, 0.1294, 0.7962], ["Sc", 0.3579, 0.7195, 0.6583], ["O", 0.1427, 0.2509, 0.5244], ["O", 0.9737, 0.5545, 0.5494], ["Sc", 0.8068, 0.6868, 0.3799], ["O", 0.1223, 0.4249, 0.7698], ["O", 0.2746, 0.7741, 0.5959], ["O", 0.5782, 0.1996, 0.7883], ["Sc", 0.5798, 0.7872, 0.3851], ["O", 0.8774, 0.6423, 0.2991], ["Hf", 0.8724, 0.3477, 0.5324], ["Sc", 0.9518, 0.0998, 0.5459], ["O", 0.3975, 0.7364, 0.4523], ["O", 0.8359, 0.8864, 0.5673], ["Hf", 0.996, 0.6534, 0.4797], ["Hf", 0.388, 0.1583, 0.3668], ["O", 0.4352, 0.1116, 0.5945], ["Sc", 0.0278, 0.0481, 0.683], ["O", 0.6989, 0.4761, 0.7257], ["O", 0.5456, 0.9133, 0.5869], ["O", 0.6827, 0.9085, 0.4491], ["Hf", 0.9114, 0.9772, 0.3228], ["O", 0.9486, 0.6607, 0.7595], ["Hf", 0.2441, 0.4175, 0.7133], ["O", 0.3659, 0.6245, 0.7334], ["O", 0.0908, 0.3898, 0.3726], ["O", 0.2281, 0.1426, 0.4114], ["Hf", 0.7446, 0.789, 0.4929], ["O", 0.5545, 0.8025, 0.8029], ["Hf", 0.8225, 0.6768, 0.7074], ["Hf", 0.9416, 0.4217, 0.4019], ["O", 0.0771, 0.1571, 0.3], ["O", 0.9939, 0.8757, 0.3645], ["Sc", 0.5248, 0.6197, 0.7772], ["O", 0.6836, 0.1722, 0.6623], ["Hf", 0.7376, 0.237, 0.8313], ["O", 0.0004, 0.8539, 0.6922], ["O", 0.8871, 0.748, 0.4562], ["O", 0.3636, 0.906, 0.5049], ["Hf", 0.1653, 0.2595, 0.3627], ["O", 0.1955, 0.0341, 0.6211], ["O", 0.8694, 0.5852, 0.6434], ["Sc", 0.6297, 0.0943, 0.351], ["Hf", 0.1389, 0.8304, 0.7446], ["O", 0.0395, 0.2401, 0.7062], ["O", 0.4227, 0.6008, 0.3651], ["O", 0.2085, 0.5118, 0.6503], ["O", 0.3488, 0.937, 0.7413], ["O", 0.7801, 0.0486, 0.3472], ["O", 0.3658, 0.3191, 0.3406], ["Hf", 0.3543, 0.879, 0.421], ["Hf", 0.2473, 0.9448, 0.5617], ["O", 0.653, 0.4932, 0.3578], ["O", 0.2331, 0.0671, 0.5056], ["O", 0.2986, 0.3466, 0.6437], ["O", 0.14, 0.6783, 0.6908], ["O", 0.7373, 0.7971, 0.3444], ["O", 0.6575, 0.1799, 0.5092], ["O", 0.9223, 0.2358, 0.4829], ["Sc", 0.1033, 0.7732, 0.3551], ["Hf", 0.0283, 0.5298, 0.7543], ["Sc", 0.9776, 0.2097, 0.7865], ["Sc", 0.067, 0.9614, 0.4413], ["O", 0.9019, 0.8978, 0.2519], ["Hf", 0.705, 0.3747, 0.6605], ["Hf", 0.3579, 0.2057, 0.6474], ["O", 0.6602, 0.4189, 0.2314], ["O", 0.2244, 0.1438, 0.7171], ["O", 0.8745, 0.3865, 0.3174], ["O", 0.2973, 0.3996, 0.4324], ["Hf", 0.7199, 0.9282, 0.7468], ["O", 0.6311, 0.6505, 0.4308], ["O", 0.8586, 0.164, 0.8598], ["O", 0.9227, 0.0176, 0.76], ["O", 0.532, 0.8866, 0.7066], ["O", 0.7992, 0.9951, 0.671], ["O", 0.7419, 0.3327, 0.5873], ["O", 0.4896, 0.0937, 0.4145], ["O", 0.8817, 0.3968, 0.8022], ["O", 0.2734, 0.5621, 0.5423], ["O", 0.1465, 0.8259, 0.4371], ["Sc", 0.5479, 0.0801, 0.7252], ["O", 0.7263, 0.6183, 0.54], ["O", 0.502, 0.9047, 0.3655], ["Sc", 0.8795, 0.7236, 0.588], ["O", 0.7231, 0.6986, 0.6383], ["Hf", 0.484, 0.4788, 0.3938], ["H", 0.9653, 0.9504, 0.2248], ["H", 0.8698, 0.7014, 0.2734], ["H", 0.6564, 0.4571, 0.1981], ["H", 0.9353, 0.3706, 0.2966], ["H", 0.9122, 0.1815, 0.8911], ["H", 0.6608, 0.3611, 0.9072], ["H", 0.4409, 0.195, 0.8503], ["H", 0.6993, 0.5737, 0.8288]]}, "structure_after_r2scan": {"lattice_angstrom": [[11.424, 0.0, 0.0], [-5.712, 9.894, 0.0], [0.0, 0.0, 25.468]], "sites_fractional": [["W", 0.1759, 0.6863, 0.0441], ["Se", 0.845, 0.3528, 0.9792], ["Se", 0.8427, 0.3532, 0.1102], ["W", 0.3423, 0.0192, 0.0442], ["Se", 0.0095, 0.6861, 0.9781], ["Se", 0.0092, 0.6864, 0.1096], ["W", 0.1768, 0.1864, 0.0441], ["Se", 0.843, 0.854, 0.978], ["Se", 0.8427, 0.8531, 0.1095], ["W", 0.3431, 0.5195, 0.044], ["Se", 0.0102, 0.187, 0.9792], ["Se", 0.0097, 0.1855, 0.11], ["W", 0.5088, 0.8526, 0.0441], ["Se", 0.1757, 0.5191, 0.9787], ["Se", 0.1772, 0.5204, 0.1099], ["W", 0.5082, 0.3521, 0.0437], ["Se", 0.1762, 0.0197, 0.9783], ["Se", 0.1754, 0.0191, 0.1097], ["W", 0.676, 0.6879, 0.0437], ["Se", 0.3423, 0.3528, 0.978], ["Se", 0.343, 0.353, 0.1097], ["W", 0.8426, 0.0196, 0.0441], ["Se", 0.5088, 0.6865, 0.9781], ["Se", 0.5095, 0.6865, 0.1096], ["W", 0.6762, 0.1868, 0.0443], ["Se", 0.3423, 0.8528, 0.9785], ["Se", 0.3424, 0.8527, 0.1098], ["W", 0.8437, 0.5194, 0.0439], ["Se", 0.5085, 0.1849, 0.9787], ["Se", 0.509, 0.1864, 0.1097], ["W", 0.009, 0.8528, 0.0438], ["Se", 0.6765, 0.5205, 0.9787], ["Se", 0.6758, 0.5205, 0.1083], ["W", 0.01, 0.3531, 0.045], ["Se", 0.6752, 0.0196, 0.9787], ["Se", 0.6758, 0.0196, 0.1097], ["O", 0.9387, 0.5966, 0.393], ["Hf", 0.6055, 0.1026, 0.5873], ["Sc", 0.6778, 0.8535, 0.6209], ["O", 0.0324, 0.16, 0.6184], ["O", 0.3965, 0.3991, 0.5469], ["Hf", 0.5532, 0.5501, 0.591], ["Sc", 0.2517, 0.5605, 0.418], ["O", 0.7097, 0.7359, 0.7487], ["O", 0.4812, 0.3153, 0.4422], ["Hf", 0.715, 0.4253, 0.3015], ["Sc", 0.6277, 0.2628, 0.4554], ["Sc", 0.3883, 0.7836, 0.7762], ["O", 0.995, 0.0953, 0.399], ["O", 0.05, 0.8025, 0.5444], ["Sc", 0.0577, 0.5613, 0.6263], ["O", 0.2777, 0.9613, 0.3543], ["O", 0.5855, 0.5036, 0.8262], ["Hf", 0.8333, 0.0836, 0.4331], ["Sc", 0.5181, 0.3345, 0.7731], ["Hf", 0.3007, 0.2594, 0.4896], ["Hf", 0.3983, 0.7493, 0.5392], ["O", 0.792, 0.1079, 0.5852], ["O", 0.9199, 0.4014, 0.6857], ["O", 0.6945, 0.3472, 0.8827], ["O", 0.5709, 0.2286, 0.3261], ["O", 0.3544, 0.1992, 0.8223], ["Hf", 0.206, 0.3858, 0.5837], ["O", 0.739, 0.1044, 0.7713], ["O", 0.129, 0.9232, 0.8069], ["O", 0.5702, 0.7253, 0.5401], ["O", 0.1876, 0.6985, 0.7916], ["O", 0.819, 0.4302, 0.4696], ["O", 0.5558, 0.3941, 0.6288], ["O", 0.2272, 0.7041, 0.3772], ["O", 0.0058, 0.3612, 0.5916], ["Hf", 0.8979, 0.2163, 0.6543], ["O", 0.5015, 0.22, 0.7028], ["O", 0.7607, 0.2242, 0.4089], ["O", 0.4754, 0.6576, 0.6293], ["O", 0.9141, 0.9792, 0.482], ["O", 0.0779, 0.5327, 0.4583], ["O", 0.1128, 0.223, 0.8331], ["O", 0.4079, 0.42, 0.7484], ["Hf", 0.1555, 0.1021, 0.795], ["Sc", 0.3631, 0.7261, 0.6615], ["O", 0.1383, 0.2447, 0.5248], ["O", 0.9676, 0.5521, 0.552], ["Sc", 0.8028, 0.6826, 0.3827], ["O", 0.1328, 0.4317, 0.7704], ["O", 0.2606, 0.7603, 0.5979], ["O", 0.5672, 0.1821, 0.795], ["Sc", 0.5726, 0.7809, 0.3898], ["O", 0.8712, 0.6381, 0.3018], ["Hf", 0.8675, 0.3469, 0.535], ["Sc", 0.946, 0.0947, 0.5484], ["O", 0.3951, 0.7325, 0.4558], ["O", 0.8356, 0.8823, 0.5716], ["Hf", 0.9919, 0.6511, 0.4823], ["Hf", 0.3847, 0.1551, 0.3699], ["O", 0.4312, 0.1043, 0.599], ["Sc", 0.0314, 0.0431, 0.6798], ["O", 0.6948, 0.4676, 0.7307], ["O", 0.5293, 0.9009, 0.5963], ["O", 0.6785, 0.9048, 0.4532], ["Hf", 0.9078, 0.9739, 0.3266], ["O", 0.9497, 0.6533, 0.7618], ["Hf", 0.2477, 0.4196, 0.7131], ["O", 0.3695, 0.6265, 0.7344], ["O", 0.0845, 0.3844, 0.3768], ["O", 0.2242, 0.1378, 0.4146], ["Hf", 0.7402, 0.7836, 0.4966], ["O", 0.5579, 0.7976, 0.8069], ["Hf", 0.8209, 0.6681, 0.7115], ["Hf", 0.9364, 0.4199, 0.4038], ["O", 0.0743, 0.1516, 0.3038], ["O", 0.9908, 0.872, 0.3678], ["Sc", 0.5282, 0.6162, 0.7795], ["O", 0.6836, 0.1677, 0.6664], ["Hf", 0.7348, 0.2367, 0.8351], ["O", 0.9978, 0.8468, 0.6942], ["O", 0.8821, 0.7427, 0.4593], ["O", 0.3611, 0.9012, 0.5091], ["Hf", 0.1606, 0.2549, 0.3663], ["O", 0.1901, 0.0315, 0.6239], ["O", 0.8629, 0.5782, 0.6465], ["Sc", 0.6267, 0.0917, 0.3537], ["Hf", 0.1415, 0.8255, 0.7459], ["O", 0.0396, 0.2397, 0.7088], ["O", 0.4171, 0.596, 0.3688], ["O", 0.208, 0.5095, 0.6505], ["O", 0.3506, 0.922, 0.7373], ["O", 0.7786, 0.0487, 0.3501], ["O", 0.3607, 0.3145, 0.3435], ["Hf", 0.3511, 0.8754, 0.4249], ["Hf", 0.2433, 0.9408, 0.5647], ["O", 0.6473, 0.4911, 0.3585], ["O", 0.2325, 0.0629, 0.5085], ["O", 0.2987, 0.3425, 0.6446], ["O", 0.138, 0.6723, 0.6922], ["O", 0.734, 0.796, 0.3498], ["O", 0.6538, 0.1753, 0.514], ["O", 0.91, 0.2218, 0.4899], ["Sc", 0.1024, 0.7711, 0.3579], ["Hf", 0.0309, 0.5278, 0.7544], ["Sc", 0.9779, 0.2303, 0.7908], ["Sc", 0.0632, 0.9575, 0.4449], ["O", 0.8917, 0.8901, 0.2561], ["Hf", 0.7049, 0.3711, 0.6646], ["Hf", 0.3585, 0.2017, 0.6513], ["O", 0.6624, 0.418, 0.2304], ["O", 0.218, 0.1377, 0.7188], ["O", 0.8667, 0.3835, 0.3201], ["O", 0.293, 0.3951, 0.4353], ["Hf", 0.7315, 0.9292, 0.7525], ["O", 0.6259, 0.6449, 0.4347], ["O", 0.8442, 0.1544, 0.8642], ["O", 0.9439, 0.0253, 0.7674], ["O", 0.5497, 0.8863, 0.7107], ["O", 0.8125, 0.9912, 0.6771], ["O", 0.7405, 0.3238, 0.5916], ["O", 0.4848, 0.0899, 0.4182], ["O", 0.8906, 0.3729, 0.799], ["O", 0.2679, 0.5534, 0.5428], ["O", 0.1432, 0.8227, 0.4406], ["Sc", 0.5528, 0.0734, 0.729], ["O", 0.7211, 0.6144, 0.5442], ["O", 0.4997, 0.9025, 0.3697], ["Sc", 0.8758, 0.72, 0.5923], ["O", 0.7176, 0.6946, 0.6426], ["Hf", 0.4798, 0.4743, 0.3965], ["H", 0.9528, 0.9368, 0.2277], ["H", 0.8662, 0.6997, 0.2765], ["H", 0.6414, 0.456, 0.2007], ["H", 0.9239, 0.3644, 0.2981], ["H", 0.9026, 0.1665, 0.8935], ["H", 0.6293, 0.3759, 0.8875], ["H", 0.386, 0.1379, 0.8319], ["H", 0.6775, 0.5478, 0.8386]]}, "definitions": "The barrier for holes is the channel's valence edge less the insulator's, and that for electrons is the insulator's conduction edge less the channel's. By our own rule, the glass's valence edge passes over one filled level for every 20 anions, which in oxides usually puts it 0.2 to 0.7 eV under the highest, and with nitrogen can put it further. Its conduction edge passes over up to as many empty levels that are spread over fewer than ten atoms.", "run_times": ["r²SCAN and HSE06 on the channel in our DFT code, 2 runs (3 to 12 atoms): 24 to 45 s each on 16 vCPUs (AMD EPYC, Intel Xeon).", "melt, quench and vibrations of the glass with PET-MAD, 6 runs (98 atoms): 1,134 to 1,281 s each on 4 vCPUs (Intel Xeon).", "r²SCAN relaxation of the glass in our DFT code, 6 runs (98 atoms): 154 to 332 s each on 16 vCPUs (AMD EPYC, Intel Xeon).", "levels of the glass in our DFT code, once with HSE06 and twice with dielectric-dependent PBE0, 6 runs (98 atoms): 350 to 711 s each on 16 vCPUs (AMD EPYC, Intel Xeon).", "melt and quench of the film with PET-MAD, 16 runs (138 atoms): 1,735 to 2,803 s each on 4 vCPUs (AMD EPYC).", "relaxation of the sheet on the film with PET-MAD and D3, 16 runs (174 atoms): 469 to 743 s each on 4 vCPUs (AMD EPYC).", "r²SCAN+rVV10 relaxation of the stack in our DFT code, 16 runs (174 atoms): 105 to 289 s each on 16 vCPUs (AMD EPYC, Intel Xeon)."]}